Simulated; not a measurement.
{"formula": "GaF3", "space_group": "R-3c", "property": "point defect", "of": {"defect": "F vacancy"}, "method": {"name": "r²SCAN supercell at one k-point, searched from several starting structures in PBEsol, corrected for its size, and set against HSE06's band edges", "program": "VASP 6.6.1, with our DFT code for the band edges and the permittivity, and pydefect 0.10.1 for the correction", "known_error": "Seven anion vacancies' levels were 0.6 eV from measured ones on average; formation energies were 0.5 eV off for Schottky and Frenkel pairs, nearly all in halides, and a like calculation of neutral oxygen vacancies was 0.8 eV off."}, "notes": ["Charges from +1 to −1 were calculated, in a supercell of 64 atoms whose images lie 9.9 Å apart. There, at one mean-value k-point, away from Γ, VASP relaxed seven defect structures with PBEsol, and then, with r²SCAN, the best at each charge that the defect held. A relaxation stops, often at its first step in the second functional, once it is predicted to gain under 4 meV more in the first or 8 meV in the second, and that gain is counted. One that runs out of steps may have up to 50 meV left. The size correction (after Kumagai and Oba) uses a static permittivity of 5.8 to 6.6 by axis.", "The remaining notes are on the crystal's structure and ground state.", "The gap of a halide in r²SCAN is typically 25 to 35% too narrow, by our tests."], "caution": "Some of these results are doubtful; see the notes after them.", "structure": {"cell": {"a": 4.936, "c": 13.1}, "sites": [["Ga", "6b", 0, 0, 0], ["F", "18e", 0.3805, 0, 0.25]], "relaxed_in": "r²SCAN", "starting_structure": "a measured one from the Crystallography Open Database"}, "values": {"host_band_gap_eV": 7.75, "stable_charges": [1, -1], "transition_levels": [{"charges": "+1/-1", "above_valence_band_eV": 6.05, "below_conduction_band_eV": 1.7}], "formation_energy_with_fermi_level_at_valence_band_top_eV": {"+1": -4.34, "0": 2.03, "-1": 7.76}, "formation_energy_with_fermi_level_in_mid_gap_eV": -0.46, "growth_for_these_energies": {"favours_the_defect": "most", "chemical_potentials_from_elements_at_0_K_eV": {"F": -3.87}, "in_equilibrium_with": ["elemental Ga"]}, "opposite_growth": {"chemical_potentials_from_elements_at_0_K_eV": {"F": -1.09}, "in_equilibrium_with": ["F₂ gas at 1000 K and 1 bar"], "adds_to_formation_energy_eV": 2.78}, "capture_of_a_carrier": {"charge_before": -1, "captures": "hole", "zero_phonon_line_eV": 5.73, "relaxation_energy_eV": 2.57, "mean_phonon_energy_meV": 42, "huang_rhys_factor": 60.5, "classical_barrier_to_nonradiative_capture_eV": 0.98, "emission_peak_if_radiative_eV": 3.17, "emission_width_at_300_K_eV": 0.95}}, "ground_state": {"method": "r²SCAN", "program": "our DFT code", "energy_above_hull_meV_per_atom": 0, "magnetic_order": "none"}, "notes_on_the_results": {"notes": ["Aligned by the mean electrostatic potential, HSE06's valence-band top lies 1.13 eV below r²SCAN's, and its conduction-band bottom 0.41 eV above r²SCAN's, whose gap is 6.21 eV with the supercell's settings. Unless it is said below, a deep level stays put while those edges move, so its depth changes by that edge's shift.", "The level (+1/−1) takes more than one electron at once (negative U), and there the charge 0 lies 0.31 eV higher.", "At a charge of +1, its 2 nearest Ga (at first 1.89 Å away) move about 0.3 Å outwards. At a charge of −1, its 2 nearest Ga (at first 1.89 Å away) move about 0.55 Å inwards.", "At a charge of −1 the defect can capture a hole from the valence-band top, which frees 5.73 eV. The atoms then move, by 5.6 amu^½ Å in mass-weighted distance, and give 2.57 eV to phonons, so the emission peaks at 3.17 eV. Of that relaxation, 0.59 eV is the correction for the cell's size, mostly for the ions' polarisation beyond it. The motion and its forces are only those within the cell. By the forces that set off that motion, the phonons' mean energy is 42 meV, and so the Huang–Rhys factor is 60. That makes the band 0.78 eV wide at half its height in the cold, and 0.95 eV at 300 K. The two states' parabolas cross 0.98 eV up, which is the classical barrier to capture without light. Any error in HSE06's gap passes into these energies. This capture is at the level (0/−1), 5.73 eV above the valence-band top and 2.01 eV below the conduction-band bottom. That isn't among the levels above, since the state at a charge of 0 misses being stable by 0.31 eV where it comes nearest. In that state, with one unpaired electron and 58% of the atoms' spin on two Ga, its 2 nearest Ga (at first 1.89 Å away) move about 0.1 Å inwards. Stiff modes rule the phonons' mean energy, so the Huang–Rhys factor is a lower bound. The hole is taken from its band's edge, though by this method it first traps itself in this crystal, by 1.77 eV, which would lower the zero-phonon line by as much. In our tests in GaN, this method's emission peaks were 0.15 to 0.9 eV too low.", "F₂ is taken as no richer than at 1000 K and 1 bar, and all else is at 0 K. With the Fermi level less than 4.34 eV above the valence-band top its energy is below zero, so it would form until it had pushed the Fermi level back.", "HSE06 often makes so wide a gap too narrow, by a few tenths of an eV or, in the widest, by over 2 eV, so levels may lie further from one edge or both than is given, and one just inside the true gap may be missed. The edges' error also passes into the formation energies of charged states, and of those with a shallow or localised carrier."]}, "run_times": {"this_property": ["Our DFT code, r²SCAN single point (8 atoms, 100 k-points): 3 s on 4 vCPUs (AMD EPYC 9R45).", "Our DFT code, HSE06 single point with band energies (8 atoms, 4×4×4 k-mesh, bands at 2 k-points): 14 s on 16 vCPUs (Intel Xeon).", "Our DFT code, r²SCAN single point with band energies (8 atoms, 6×6×6 k-mesh, bands at 4 k-points): 5 s on 4 vCPUs (Intel Xeon).", "Our DFT code, r²SCAN DFPT Γ-point phonons, permittivity and Born charges with their ground state (8 atoms, 100 k-points, further k-points of its own for the field's response): 25 s on 4 vCPUs (AMD EPYC).", "pydefect, finite-size charge corrections, 7 runs: 1 to 2 s each on 4 vCPUs, summing to 11 s.", "Its runs, timed or not, include those on the perfect crystal, and any on an element, but not those behind its hull of competing phases."]}}